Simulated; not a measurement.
{"material": "CaGe on ZnSe(001)", "family": "metallic compounds on III–V and II–VI semiconductors", "design": {"semiconductor": "ZnSe", "face": "(001)", "contact": "CaGe"}, "name": "CaGe on ZnSe(001)", "semiconductor": "ZnSe", "semiconductor_face": "(001)", "contact": "CaGe", "contact_structure": "CrB type", "contact_space_group": "Cmcm", "spin": "none, so any magnetic order is left out", "terminating_element": null, "segregated_element": null, "method": "Periodic cells of alternating semiconductor and contact, each with two interfaces and its own orientation of the contact, which takes the strain. The learned potential PET-MAD chose each cell's endings and arrangement. Our DFT code then relaxed all but the semiconductor's middle in r²SCAN (PAW, 480 eV). A barrier joins r²SCAN's Fermi level to the bulk's HSE06 band edges through the electrostatic potential in that middle, with spin–orbit coupling in the valence edge. It and the interface energy are means of the cell's two interfaces. The interface energy is against the bulk semiconductor and the strained contact, whose strain energy is the learned potential's, at the chemical potentials given, which are in the middle of any range that is left free, and against the pure element for any added atoms. That with no reservoir has each cell at the potentials that favour it least, of those that the two crystals allow. A relaxation has settled once its forces are under 0.12 eV/Å and the next step promises under 0.03 eV, or once they are under 0.35 eV/Å and two steps have gained under 0.03 eV.", "check_against_measurements": {"summary": "This method failed its comparison with measurements on such contacts. Against 47 published barriers of cleanly laid contacts on III–V crystals, nearly all pure metals and two on an antimony-covered face, it was 0.30 eV off (root mean square), and 0.19 eV too low on average. The difference between two contacts on one crystal was 0.22 eV off, which is worse than the 0.17 eV of predicting none, though the difference between two semiconductors under one metal did beat that. These compounds, the ordered alloys and interface energies are unchecked. So these values are this method's, and aren't known to be a real contact's.", "properties": {}}, "notes": ["every interface is clean and at 0 K; the search lets the outer 3 to 4 Å of each crystal mix, which for a reactive metal can take up most or all of the contact, as that may be only 11 Å thick", "the search is short and can miss the lowest arrangement, and the barriers have no image lowering or band bending", "the k-mesh is shifted to leave out the zone's centre, so states at a band's very edge aren't sampled; a negative barrier means that the Fermi level lies in the band, and its size is rough", "VASP supplied the band edges' small steps from the k-mesh to the true extrema, and the spin–orbit shift", "the comparison with measurements above has no II–VI crystal; in a separate one, electron barriers on ZnS, ZnTe and CdTe were nearly 0.4 eV too low"], "caution": "Some of these results are doubtful; see the notes after them.", "electron_barrier_eV": 0.35, "hole_barrier_eV": 1.94, "hse06_band_gap_eV": 2.29, "interface_energy_J_per_m2": -1.17, "interface_energy_with_no_reservoir_J_per_m2": -0.08, "values_are": "means over the cells", "cells_without_a_result": 0, "barrier_standard_error_eV": 0.23, "barrier_standard_error_is": "from the difference between a cell's two interfaces", "chemical_potentials_against_the_elements_eV": {"Zn": -0.85, "Se": -0.85, "Ca": -0.76, "Ge": -0.76}, "cells": [{"contact_face": "(110)", "contact_strains_percent": [2.7, 0.0], "area_angstrom2": 96.3, "formula": "Ca30Ge24Se55Zn46", "electron_barrier_eV": 0.63, "hole_barrier_eV": 1.66, "interface_energy_J_per_m2": -1.28, "rough_electron_barriers_at_the_semiconductors_upper_and_lower_faces_from_the_field_in_its_middle_eV": [1.33, -0.08], "k_mesh": [4, 2, 1], "largest_force_eV_per_angstrom": 0.114, "relaxation_settled": true, "thickest_mixed_layer_angstrom": 5.0, "contact_atoms": 54, "contact_atoms_over_3.6_angstrom_from_the_semiconductors": 32, "structure_from_the_learned_potential": {"lattice_angstrom": [[8.015, 0.0, 0.0], [0.0, 12.022, 0.0], [2.819, -5.444, 39.33]], "species": ["Ge", "Ge", "Ge", "Ge", "Ge", "Ge", "Ge", "Ge", "Zn", "Ca", "Ca", "Ca", "Ca", "Ca", "Ca", "Se", "Se", "Se", "Se", "Se", "Se", "Ca", "Zn", "Zn", "Ca", "Zn", "Zn", "Se", "Se", "Se", "Se", "Se", "Se", "Zn", "Zn", "Zn", "Zn", "Zn", "Zn", "Se", "Se", "Se", "Se", "Se", "Se", "Zn", "Zn", "Zn", "Zn", "Zn", "Zn", "Se", "Se", "Se", "Se", "Se", "Se", "Zn", "Zn", "Zn", "Zn", "Zn", "Zn", "Se", "Se", "Se", "Se", "Se", "Se", "Zn", "Zn", "Zn", "Zn", "Zn", "Zn", "Se", "Se", "Se", "Se", "Se", "Se", "Zn", "Zn", "Zn", "Zn", "Zn", "Zn", "Se", "Se", "Se", "Se", "Se", "Se", "Zn", "Zn", "Zn", "Zn", "Zn", "Zn", "Se", "Se", "Se", "Se", "Se", "Se", "Ca", "Zn", "Zn", "Zn", "Zn", "Se", "Se", "Se", "Se", "Se", "Se", "Ca", "Ca", "Ca", "Zn", "Ca", "Ca", "Se", "Ge", "Ge", "Ge", "Ge", "Ge", "Ge", "Ge", "Ge", "Ca", "Ca", "Ca", "Ca", "Ca", "Ca", "Ca", "Ca", "Ge", "Ge", "Ge", "Ge", "Ge", "Ge", "Ge", "Ge", "Ca", "Ca", "Ca", "Ca", "Ca", "Ca", "Ca", "Ca"], "cartesian_positions_angstrom": [[6.02, 3.853, -15.91], [2.011, 3.783, -15.756], [6.022, 10.026, -15.57], [2.014, 10.036, -15.573], [4.015, 2.148, -15.694], [0.008, 2.143, -15.69], [4.021, 8.472, -15.102], [0.008, 8.469, -15.104], [6.016, 1.834, -14.278], [0.116, 11.689, -13.757], [3.915, 11.683, -13.76], [3.917, 3.904, -13.284], [0.111, 3.903, -13.284], [2.015, 8.262, -12.688], [6.02, 8.287, -12.688], [2.012, 1.831, -12.168], [6.018, 2.302, -11.916], [0.004, 6.173, -11.506], [4.001, 6.17, -11.501], [4.015, 10.176, -11.325], [-0.004, 10.181, -11.325], [0.076, 1.841, -9.905], [6.014, 5.975, -9.989], [2.003, 6.004, -9.985], [3.939, 1.841, -9.906], [2.005, 10.086, -9.842], [6.014, 10.088, -9.825], [2.006, 3.934, -8.658], [6.012, 3.929, -8.64], [6.01, 0.099, -8.5], [6.014, 7.998, -8.558], [2.007, 8.009, -8.547], [2.005, 0.062, -8.462], [8.007, 4.052, -7.117], [4.02, 4.047, -7.115], [4.015, 8.0, -7.127], [-0.001, 7.998, -7.127], [-0.014, 12.004, -6.973], [4.024, 12.004, -6.972], [4.008, 2.042, -5.687], [4.005, 6.015, -5.701], [4.01, 9.98, -5.675], [-0.001, 2.045, -5.689], [0.002, 6.016, -5.699], [-0.001, 9.978, -5.676], [6.011, 10.018, -4.25], [6.011, 2.004, -4.25], [6.011, 6.011, -4.25], [2.004, 10.018, -4.25], [2.004, 2.004, -4.25], [2.004, 6.011, -4.25], [6.011, 12.022, -2.834], [6.011, 4.007, -2.834], [6.011, 8.014, -2.834], [2.004, 12.022, -2.834], [2.004, 4.007, -2.834], [2.004, 8.014, -2.834], [0.0, 8.014, -1.417], [0.0, 0.0, -1.417], [0.0, 4.007, -1.417], [4.007, 8.014, -1.417], [4.007, 0.0, -1.417], [4.007, 4.007, -1.417], [0.0, 10.018, 0.0], [0.0, 2.004, 0.0], [0.0, 6.011, 0.0], [4.007, 10.018, 0.0], [4.007, 2.004, 0.0], [4.007, 6.011, 0.0], [2.004, 6.011, 1.417], [2.004, 10.018, 1.417], [2.004, 2.004, 1.417], [6.011, 6.011, 1.417], [6.011, 10.018, 1.417], [6.011, 2.004, 1.417], [2.004, 8.014, 2.834], [2.004, 12.022, 2.834], [2.004, 4.007, 2.834], [6.011, 8.014, 2.834], [6.011, 12.022, 2.834], [6.011, 4.007, 2.834], [4.007, 4.007, 4.25], [4.007, 8.014, 4.25], [4.007, 0.0, 4.25], [0.0, 4.007, 4.25], [0.0, 8.014, 4.25], [0.0, 0.0, 4.25], [4.016, 6.017, 5.678], [3.985, 10.022, 5.598], [4.02, 1.988, 5.682], [-0.002, 6.004, 5.678], [-0.005, 10.032, 5.691], [-0.012, 1.998, 5.666], [5.907, 10.067, 7.036], [2.08, 10.03, 7.071], [2.01, 6.07, 7.09], [1.99, 1.923, 7.07], [6.014, 6.015, 7.114], [6.029, 1.929, 7.119], [2.052, 3.977, 8.43], [6.11, 8.071, 8.462], [1.955, 8.053, 8.541], [5.977, 3.956, 8.55], [1.895, 12.0, 8.572], [6.012, 11.994, 8.59], [7.98, 9.994, 9.5], [0.029, 4.271, 9.693], [4.072, 8.057, 9.722], [3.951, -0.006, 9.864], [3.935, 4.011, 10.02], [4.306, 6.094, 11.2], [3.919, 10.048, 11.383], [3.494, 2.044, 11.548], [0.572, 5.372, 11.674], [7.409, 1.364, 12.142], [0.163, 9.383, 12.277], [1.823, 11.756, 12.647], [2.372, 7.573, 12.603], [6.561, 6.97, 12.656], [5.284, 1.78, 13.154], [6.002, 10.831, 13.234], [0.896, 3.428, 13.624], [4.731, 8.281, 14.575], [4.797, 5.712, 14.845], [4.855, 0.78, 15.37], [0.832, 6.573, 15.192], [0.851, 0.823, 15.454], [2.793, 11.36, 15.805], [6.965, 5.092, 15.849], [2.684, 5.047, 15.874], [6.91, 11.425, 16.049], [6.803, 8.338, 16.656], [6.844, 2.343, 17.095], [2.812, 8.332, 16.709], [2.852, 2.326, 17.104], [4.827, 5.477, 18.138], [4.831, 11.598, 18.197], [0.822, 5.498, 18.186], [0.851, 11.567, 18.29], [4.843, 2.595, 19.511], [4.828, 8.58, 19.137], [0.829, 2.576, 19.509], [0.822, 8.584, 19.182], [6.832, 1.075, 20.14], [6.83, 7.068, 19.761], [2.848, 1.065, 20.121], [2.828, 7.061, 19.774], [6.81, 10.115, 21.046], [6.836, 4.1, 21.322], [2.855, 10.112, 21.053], [2.832, 4.098, 21.32], [4.832, 7.264, 22.075], [4.837, 1.325, 22.599], [0.823, 7.251, 22.09], [0.829, 1.346, 22.574]]}, "structure_relaxed_in_r2scan": {"lattice_angstrom": [[8.015, 0.0, 0.0], [0.0, 12.022, 0.0], [2.829, -5.41, 39.363]], "species": ["Ge", "Ge", "Ge", "Ge", "Ge", "Ge", "Ge", "Ge", "Zn", "Ca", "Ca", "Ca", "Ca", "Ca", "Ca", "Se", "Se", "Se", "Se", "Se", "Se", "Ca", "Zn", "Zn", "Ca", "Zn", "Zn", "Se", "Se", "Se", "Se", "Se", "Se", "Zn", "Zn", "Zn", "Zn", "Zn", "Zn", "Se", "Se", "Se", "Se", "Se", "Se", "Zn", "Zn", "Zn", "Zn", "Zn", "Zn", "Se", "Se", "Se", "Se", "Se", "Se", "Zn", "Zn", "Zn", "Zn", "Zn", "Zn", "Se", "Se", "Se", "Se", "Se", "Se", "Zn", "Zn", "Zn", "Zn", "Zn", "Zn", "Se", "Se", "Se", "Se", "Se", "Se", "Zn", "Zn", "Zn", "Zn", "Zn", "Zn", "Se", "Se", "Se", "Se", "Se", "Se", "Zn", "Zn", "Zn", "Zn", "Zn", "Zn", "Se", "Se", "Se", "Se", "Se", "Se", "Ca", "Zn", "Zn", "Zn", "Zn", "Se", "Se", "Se", "Se", "Se", "Se", "Ca", "Ca", "Ca", "Zn", "Ca", "Ca", "Se", "Ge", "Ge", "Ge", "Ge", "Ge", "Ge", "Ge", "Ge", "Ca", "Ca", "Ca", "Ca", "Ca", "Ca", "Ca", "Ca", "Ge", "Ge", "Ge", "Ge", "Ge", "Ge", "Ge", "Ge", "Ca", "Ca", "Ca", "Ca", "Ca", "Ca", "Ca", "Ca"], "cartesian_positions_angstrom": [[6.02, 3.822, -15.908], [2.011, 3.805, -15.76], [6.02, 10.026, -15.595], [2.014, 10.012, -15.569], [3.992, 2.146, -15.676], [0.032, 2.143, -15.674], [4.034, 8.462, -15.106], [-0.007, 8.458, -15.105], [6.018, 1.755, -14.267], [0.122, 11.678, -13.798], [3.901, 11.68, -13.798], [3.921, 3.903, -13.281], [0.101, 3.902, -13.281], [2.012, 8.278, -12.741], [6.02, 8.29, -12.724], [2.01, 1.848, -12.144], [6.017, 2.334, -11.903], [0.011, 6.172, -11.478], [4.002, 6.171, -11.478], [4.017, 10.201, -11.304], [-0.002, 10.202, -11.304], [0.074, 1.813, -9.947], [6.014, 5.967, -10.003], [2.006, 5.998, -9.994], [3.943, 1.815, -9.945], [2.008, 10.088, -9.852], [6.014, 10.084, -9.834], [2.005, 3.938, -8.632], [6.013, 3.944, -8.608], [6.013, 0.082, -8.478], [6.014, 7.996, -8.546], [2.006, 8.008, -8.54], [2.007, 0.053, -8.441], [8.008, 4.056, -7.126], [4.018, 4.056, -7.126], [4.013, 8.001, -7.138], [-0.0, 8.0, -7.137], [-0.012, 12.001, -6.976], [4.025, 12.001, -6.975], [4.007, 2.043, -5.68], [4.005, 6.019, -5.689], [4.01, 9.979, -5.666], [0.001, 2.042, -5.68], [0.002, 6.019, -5.689], [-0.002, 9.979, -5.666], [6.011, 10.018, -4.25], [6.011, 2.004, -4.25], [6.011, 6.011, -4.25], [2.004, 10.018, -4.25], [2.004, 2.004, -4.25], [2.004, 6.011, -4.25], [6.011, 12.022, -2.834], [6.011, 4.007, -2.834], [6.011, 8.014, -2.834], [2.004, 12.022, -2.834], [2.004, 4.007, -2.834], [2.004, 8.014, -2.834], [0.0, 8.014, -1.417], [0.0, 0.0, -1.417], [0.0, 4.007, -1.417], [4.007, 8.014, -1.417], [4.007, 0.0, -1.417], [4.007, 4.007, -1.417], [0.0, 10.018, 0.0], [0.0, 2.004, 0.0], [0.0, 6.011, 0.0], [4.007, 10.018, 0.0], [4.007, 2.004, 0.0], [4.007, 6.011, 0.0], [2.004, 6.011, 1.417], [2.004, 10.018, 1.417], [2.004, 2.004, 1.417], [6.011, 6.011, 1.417], [6.011, 10.018, 1.417], [6.011, 2.004, 1.417], [2.004, 8.014, 2.834], [2.004, 12.022, 2.834], [2.004, 4.007, 2.834], [6.011, 8.014, 2.834], [6.011, 12.022, 2.834], [6.011, 4.007, 2.834], [4.007, 4.007, 4.25], [4.007, 8.014, 4.25], [4.007, 0.0, 4.25], [0.0, 4.007, 4.25], [0.0, 8.014, 4.25], [0.0, 0.0, 4.25], [4.019, 6.016, 5.665], [3.983, 10.023, 5.582], [4.021, 1.991, 5.666], [-0.002, 6.006, 5.662], [-0.004, 10.033, 5.659], [-0.009, 2.0, 5.648], [5.905, 10.077, 7.025], [2.081, 10.038, 7.064], [2.007, 6.07, 7.098], [1.991, 1.922, 7.074], [6.016, 6.021, 7.127], [6.035, 1.934, 7.124], [2.057, 3.976, 8.415], [6.102, 8.09, 8.429], [1.95, 8.065, 8.504], [5.977, 3.959, 8.533], [1.902, 11.998, 8.539], [6.003, 11.995, 8.558], [7.973, 10.003, 9.521], [0.029, 4.251, 9.709], [4.061, 8.093, 9.713], [3.952, 0.026, 9.879], [3.93, 4.022, 10.04], [4.309, 6.129, 11.141], [3.914, 10.059, 11.35], [3.5, 2.025, 11.498], [0.596, 5.343, 11.682], [7.404, 1.368, 12.107], [0.169, 9.36, 12.272], [1.801, 11.768, 12.679], [2.375, 7.534, 12.634], [6.565, 6.917, 12.669], [5.269, 1.734, 13.134], [5.987, 10.782, 13.245], [0.798, 3.433, 13.712], [4.73, 8.259, 14.557], [4.803, 5.636, 14.766], [4.866, 0.792, 15.378], [0.822, 6.554, 15.236], [0.861, 0.805, 15.469], [2.804, 11.337, 15.82], [6.946, 5.107, 15.942], [2.701, 5.077, 15.932], [6.918, 11.384, 16.021], [6.809, 8.325, 16.628], [6.853, 2.327, 17.096], [2.816, 8.317, 16.688], [2.857, 2.321, 17.076], [4.83, 5.484, 18.11], [4.839, 11.588, 18.173], [0.838, 5.484, 18.197], [0.854, 11.561, 18.274], [4.844, 2.586, 19.526], [4.838, 8.564, 19.137], [0.842, 2.542, 19.524], [0.825, 8.558, 19.191], [6.834, 1.082, 20.171], [6.842, 7.067, 19.81], [2.859, 1.074, 20.163], [2.829, 7.076, 19.815], [6.812, 10.133, 21.05], [6.844, 4.118, 21.333], [2.867, 10.13, 21.055], [2.84, 4.117, 21.335], [4.839, 7.27, 22.101], [4.842, 1.355, 22.621], [0.83, 7.264, 22.154], [0.835, 1.359, 22.593]]}}, {"contact_face": "(110)", "contact_strains_percent": [-3.2, -5.7], "area_angstrom2": 64.2, "formula": "Ca25Ge18Se36Zn31", "electron_barrier_eV": -0.16, "hole_barrier_eV": 2.45, "interface_energy_J_per_m2": -1.36, "rough_electron_barriers_at_the_semiconductors_upper_and_lower_faces_from_the_field_in_its_middle_eV": [-0.65, 0.34], "k_mesh": [6, 2, 1], "largest_force_eV_per_angstrom": 0.092, "relaxation_settled": true, "thickest_mixed_layer_angstrom": 4.5, "contact_atoms": 43, "contact_atoms_over_3.6_angstrom_from_the_semiconductors": 26, "structure_from_the_learned_potential": {"lattice_angstrom": [[4.007, 4.007, 0.0], [-8.015, 8.015, 0.0], [3.508, -2.26, 40.459]], "species": ["Ge", "Ge", "Ge", "Ge", "Ge", "Ge", "Ca", "Ca", "Zn", "Ca", "Ca", "Se", "Ca", "Se", "Se", "Se", "Zn", "Zn", "Ca", "Se", "Se", "Se", "Se", "Zn", "Zn", "Zn", "Zn", "Se", "Se", "Se", "Se", "Zn", "Zn", "Zn", "Zn", "Se", "Se", "Se", "Se", "Zn", "Zn", "Zn", "Zn", "Se", "Se", "Se", "Se", "Zn", "Zn", "Zn", "Zn", "Se", "Se", "Se", "Se", "Zn", "Zn", "Zn", "Zn", "Se", "Se", "Se", "Se", "Zn", "Zn", "Zn", "Zn", "Se", "Se", "Se", "Se", "Zn", "Zn", "Zn", "Zn", "Ca", "Ca", "Se", "Se", "Se", "Ca", "Se", "Ca", "Ca", "Ca", "Ca", "Ge", "Ge", "Ge", "Ge", "Ge", "Ge", "Ca", "Ca", "Ca", "Ca", "Ca", "Ca", "Ge", "Ge", "Ge", "Ge", "Ge", "Ge", "Ca", "Ca", "Ca", "Ca", "Ca", "Ca"], "cartesian_positions_angstrom": [[-3.483, 10.732, -16.002], [1.823, 5.469, -15.711], [-0.716, 8.046, -15.596], [-3.176, 8.317, -15.304], [2.084, 3.019, -15.267], [-0.555, 5.639, -15.151], [0.262, 0.899, -14.0], [-5.218, 6.548, -13.971], [-4.584, 9.628, -13.763], [-2.433, 3.682, -13.357], [-2.024, 7.958, -12.034], [-3.433, 10.605, -11.893], [1.78, 3.717, -11.686], [-3.746, 5.745, -11.695], [-0.562, 2.164, -11.701], [-0.054, 5.947, -11.349], [-2.03, 5.776, -9.877], [-2.16, 2.179, -9.812], [-3.888, 10.041, -9.109], [2.074, 4.043, -8.619], [-2.073, 7.908, -8.642], [-5.984, 8.087, -8.579], [-2.015, 3.998, -8.326], [0.126, 4.025, -7.106], [-0.142, 7.979, -7.108], [0.127, 0.205, -7.051], [-4.088, 7.813, -7.069], [0.008, 2.096, -5.622], [-0.0, 6.006, -5.678], [-4.023, 5.917, -5.63], [-3.994, 10.022, -5.768], [-6.011, 6.011, -4.25], [2.004, 2.004, -4.25], [-2.004, 2.004, -4.25], [-2.004, 6.011, -4.25], [-6.011, 8.014, -2.834], [2.004, 4.007, -2.834], [-2.004, 4.007, -2.834], [-2.004, 8.014, -2.834], [0.0, 8.014, -1.417], [-4.007, 8.014, -1.417], [4.007, 4.007, -1.417], [0.0, 4.007, -1.417], [-4.007, 6.011, 0.0], [-4.007, 10.018, 0.0], [0.0, 2.004, 0.0], [0.0, 6.011, 0.0], [-2.004, 2.004, 1.417], [-2.004, 6.011, 1.417], [-2.004, 10.018, 1.417], [2.004, 2.004, 1.417], [-2.004, 4.007, 2.834], [-2.004, 8.014, 2.834], [-6.011, 8.014, 2.834], [2.004, 4.007, 2.834], [4.007, 4.007, 4.25], [0.0, 4.007, 4.25], [0.0, 8.014, 4.25], [-4.007, 8.014, 4.25], [0.007, 2.003, 5.704], [-0.02, 6.009, 5.684], [-3.985, 6.013, 5.696], [-4.035, 10.018, 5.67], [-2.027, 10.018, 7.009], [1.974, 6.014, 7.054], [2.015, 2.017, 7.102], [-1.984, 6.025, 7.12], [-5.94, 7.954, 8.523], [-1.936, 8.092, 8.546], [-1.938, 3.963, 8.562], [2.062, 4.038, 8.568], [0.15, 0.946, 9.622], [-3.874, 4.934, 9.704], [-3.867, 7.308, 9.837], [0.143, 3.278, 9.893], [1.733, 6.016, 11.017], [-2.321, 10.134, 11.021], [-4.3, 8.243, 12.155], [-0.285, 7.943, 12.143], [-0.233, 4.116, 12.19], [-2.409, 6.048, 12.446], [3.671, 4.045, 12.578], [1.624, 2.048, 13.245], [2.294, 5.406, 14.813], [-3.082, 10.74, 14.861], [-0.402, 8.044, 14.969], [-2.393, 6.061, 15.842], [-5.098, 8.782, 15.988], [0.337, 3.371, 15.998], [-2.042, 3.71, 16.672], [-4.746, 6.407, 16.669], [0.568, 1.019, 16.749], [-0.018, 5.744, 17.902], [-2.718, 8.434, 17.901], [2.645, 3.094, 17.946], [-3.238, 5.216, 19.05], [-5.919, 7.878, 19.09], [-0.577, 2.54, 19.093], [-1.172, 7.282, 20.3], [-3.86, 9.954, 20.338], [1.502, 4.601, 20.351], [-0.892, 4.883, 20.969], [-3.57, 7.563, 20.967], [1.762, 2.205, 20.989], [-2.808, 2.93, 22.207], [-5.532, 5.648, 22.203], [-0.172, 0.271, 22.258], [-2.037, 6.419, 23.325], [-4.767, 9.079, 23.414], [0.628, 3.685, 23.424]]}, "structure_relaxed_in_r2scan": {"lattice_angstrom": [[4.007, 4.007, 0.0], [-8.015, 8.015, 0.0], [3.5, -2.311, 40.452]], "species": ["Ge", "Ge", "Ge", "Ge", "Ge", "Ge", "Ca", "Ca", "Zn", "Ca", "Ca", "Se", "Ca", "Se", "Se", "Se", "Zn", "Zn", "Ca", "Se", "Se", "Se", "Se", "Zn", "Zn", "Zn", "Zn", "Se", "Se", "Se", "Se", "Zn", "Zn", "Zn", "Zn", "Se", "Se", "Se", "Se", "Zn", "Zn", "Zn", "Zn", "Se", "Se", "Se", "Se", "Zn", "Zn", "Zn", "Zn", "Se", "Se", "Se", "Se", "Zn", "Zn", "Zn", "Zn", "Se", "Se", "Se", "Se", "Zn", "Zn", "Zn", "Zn", "Se", "Se", "Se", "Se", "Zn", "Zn", "Zn", "Zn", "Ca", "Ca", "Se", "Se", "Se", "Ca", "Se", "Ca", "Ca", "Ca", "Ca", "Ge", "Ge", "Ge", "Ge", "Ge", "Ge", "Ca", "Ca", "Ca", "Ca", "Ca", "Ca", "Ge", "Ge", "Ge", "Ge", "Ge", "Ge", "Ca", "Ca", "Ca", "Ca", "Ca", "Ca"], "cartesian_positions_angstrom": [[-3.529, 10.731, -15.977], [1.884, 5.535, -15.796], [-0.684, 8.13, -15.722], [-3.113, 8.348, -15.267], [2.076, 3.118, -15.192], [-0.489, 5.743, -15.182], [0.305, 0.913, -13.983], [-5.205, 6.588, -13.977], [-4.714, 9.518, -13.686], [-2.389, 3.696, -13.444], [-1.999, 7.91, -12.18], [-3.413, 10.598, -11.928], [1.778, 3.729, -11.775], [-3.718, 5.707, -11.743], [-0.564, 2.18, -11.702], [-0.046, 5.945, -11.305], [-2.045, 5.769, -9.901], [-2.136, 2.178, -9.818], [-3.88, 10.026, -9.202], [2.087, 4.04, -8.594], [-2.092, 7.884, -8.593], [-5.978, 8.068, -8.533], [-2.021, 3.998, -8.317], [0.13, 4.024, -7.124], [-0.148, 7.964, -7.112], [0.115, 0.199, -7.061], [-4.085, 7.815, -7.052], [0.007, 2.089, -5.614], [0.001, 5.992, -5.656], [-4.022, 5.91, -5.614], [-3.998, 10.026, -5.728], [-6.011, 6.011, -4.25], [2.004, 2.004, -4.25], [-2.004, 2.004, -4.25], [-2.004, 6.011, -4.25], [-6.011, 8.014, -2.834], [2.004, 4.007, -2.834], [-2.004, 4.007, -2.834], [-2.004, 8.014, -2.834], [0.0, 8.014, -1.417], [-4.007, 8.014, -1.417], [4.007, 4.007, -1.417], [0.0, 4.007, -1.417], [-4.007, 6.011, 0.0], [-4.007, 10.018, 0.0], [0.0, 2.004, 0.0], [0.0, 6.011, 0.0], [-2.004, 2.004, 1.417], [-2.004, 6.011, 1.417], [-2.004, 10.018, 1.417], [2.004, 2.004, 1.417], [-2.004, 4.007, 2.834], [-2.004, 8.014, 2.834], [-6.011, 8.014, 2.834], [2.004, 4.007, 2.834], [4.007, 4.007, 4.25], [0.0, 4.007, 4.25], [0.0, 8.014, 4.25], [-4.007, 8.014, 4.25], [-0.002, 2.003, 5.703], [-0.019, 6.008, 5.672], [-3.995, 6.013, 5.694], [-4.046, 10.018, 5.662], [-2.049, 10.013, 7.023], [1.96, 6.009, 7.072], [2.007, 2.011, 7.114], [-1.985, 6.019, 7.119], [-5.964, 7.958, 8.518], [-1.94, 8.078, 8.527], [-1.948, 3.974, 8.543], [2.065, 4.032, 8.566], [0.142, 0.941, 9.663], [-3.886, 4.931, 9.692], [-3.879, 7.319, 9.816], [0.139, 3.294, 9.882], [1.734, 6.036, 11.065], [-2.311, 10.135, 11.072], [-4.297, 8.25, 12.112], [-0.299, 7.968, 12.107], [-0.226, 4.138, 12.164], [-2.409, 6.063, 12.526], [3.68, 4.034, 12.508], [1.607, 2.043, 13.277], [2.293, 5.373, 14.836], [-3.081, 10.721, 14.86], [-0.388, 8.044, 14.96], [-2.374, 6.063, 15.8], [-5.098, 8.79, 15.96], [0.356, 3.352, 15.976], [-2.024, 3.712, 16.648], [-4.727, 6.414, 16.643], [0.566, 0.996, 16.753], [-0.009, 5.746, 17.868], [-2.697, 8.43, 17.867], [2.645, 3.073, 17.918], [-3.215, 5.226, 19.038], [-5.89, 7.875, 19.088], [-0.565, 2.556, 19.09], [-1.159, 7.285, 20.269], [-3.834, 9.946, 20.317], [1.508, 4.616, 20.328], [-0.875, 4.902, 20.982], [-3.542, 7.566, 20.983], [1.802, 2.232, 20.975], [-2.811, 2.941, 22.221], [-5.512, 5.636, 22.22], [-0.143, 0.284, 22.24], [-2.042, 6.406, 23.413], [-4.719, 9.105, 23.431], [0.673, 3.718, 23.421]]}}, {"contact_face": "(001)", "contact_strains_percent": [3.3, -5.1], "area_angstrom2": 48.2, "formula": "Ca17Ge14Se29Zn24", "electron_barrier_eV": 0.66, "hole_barrier_eV": 1.63, "interface_energy_J_per_m2": -1.09, "rough_electron_barriers_at_the_semiconductors_upper_and_lower_faces_from_the_field_in_its_middle_eV": [1.0, 0.31], "k_mesh": [6, 4, 1], "largest_force_eV_per_angstrom": 0.103, "relaxation_settled": true, "thickest_mixed_layer_angstrom": 3.4, "contact_atoms": 31, "contact_atoms_over_3.6_angstrom_from_the_semiconductors": 15, "structure_from_the_learned_potential": {"lattice_angstrom": [[4.007, 4.007, 0.0], [-8.015, 4.007, 0.0], [-2.008, 3.2, 42.068]], "species": ["Ge", "Ge", "Ge", "Zn", "Ca", "Se", "Ca", "Ca", "Ca", "Se", "Se", "Se", "Zn", "Zn", "Se", "Se", "Se", "Zn", "Zn", "Zn", "Se", "Se", "Se", "Zn", "Zn", "Zn", "Se", "Se", "Se", "Zn", "Zn", "Zn", "Se", "Se", "Se", "Zn", "Zn", "Zn", "Se", "Se", "Se", "Zn", "Zn", "Zn", "Se", "Se", "Se", "Zn", "Zn", "Zn", "Se", "Se", "Se", "Zn", "Zn", "Ca", "Se", "Se", "Se", "Ca", "Zn", "Ca", "Se", "Ge", "Ca", "Ca", "Ge", "Ge", "Ge", "Ca", "Ca", "Ge", "Ca", "Ca", "Ge", "Ge", "Ge", "Ge", "Ca", "Ca", "Ca", "Ca", "Ge", "Ge"], "cartesian_positions_angstrom": [[-2.3, 4.497, -16.698], [-5.529, 3.037, -15.646], [-3.26, 3.581, -14.541], [-3.809, 6.005, -14.682], [-0.408, 2.328, -14.883], [2.346, 3.64, -14.946], [-5.877, 3.989, -12.607], [-2.158, 3.712, -11.548], [1.975, 4.015, -11.921], [0.057, 1.927, -12.048], [-0.296, 5.871, -11.532], [-4.015, 5.986, -11.322], [-5.507, 6.011, -9.41], [-1.794, 6.027, -9.595], [-2.02, 3.887, -8.576], [1.992, 4.158, -8.672], [-6.019, 4.002, -8.338], [0.019, 3.987, -7.18], [-3.902, 3.985, -7.009], [3.855, 4.053, -7.058], [-4.012, 6.032, -5.687], [-0.002, 2.036, -5.689], [0.007, 5.962, -5.688], [-2.004, 2.004, -4.25], [-2.004, 6.011, -4.25], [2.004, 2.004, -4.25], [-2.004, 4.007, -2.834], [-6.011, 4.007, -2.834], [2.004, 4.007, -2.834], [0.0, 0.0, -1.417], [0.0, 4.007, -1.417], [-4.007, 4.007, -1.417], [0.0, 2.004, 0.0], [0.0, 6.011, 0.0], [-4.007, 6.011, 0.0], [-2.004, 6.011, 1.417], [2.004, 2.004, 1.417], [-2.004, 2.004, 1.417], [-6.011, 4.007, 2.834], [2.004, 4.007, 2.834], [-2.004, 4.007, 2.834], [0.0, 4.007, 4.25], [-4.007, 4.007, 4.25], [-8.014, 4.007, 4.25], [0.003, 6.013, 5.685], [-3.978, 5.999, 5.668], [-0.033, 2.012, 5.657], [1.995, 1.956, 6.996], [-1.985, 5.905, 7.126], [-2.006, 2.172, 7.115], [-5.975, 3.976, 8.44], [1.972, 4.025, 8.357], [-2.137, 4.034, 8.711], [-4.06, 7.868, 9.635], [0.014, 3.884, 9.718], [-5.141, 3.767, 11.142], [0.297, 1.871, 11.111], [-3.795, 6.295, 11.547], [0.554, 5.51, 11.93], [1.81, 3.045, 13.106], [-1.331, 2.478, 12.738], [-3.003, 5.71, 14.151], [-5.549, 4.195, 14.21], [-0.813, 3.617, 14.945], [-7.534, 4.888, 16.253], [-3.502, 2.248, 14.666], [-4.633, 6.179, 16.923], [-3.852, 4.071, 18.212], [-1.918, 2.691, 17.149], [-1.638, 5.849, 17.603], [1.065, 3.846, 17.459], [-8.364, 3.606, 19.147], [-5.846, 4.868, 20.296], [-1.5, 2.622, 20.127], [-2.881, 5.662, 20.213], [1.266, 3.877, 20.367], [-3.511, 4.387, 22.312], [0.619, 2.405, 22.418], [-0.511, 5.485, 22.202], [3.528, 3.502, 22.363], [-5.517, 4.744, 24.633], [-1.873, 2.828, 24.524], [-2.651, 5.87, 24.238], [1.147, 3.828, 24.452]]}, "structure_relaxed_in_r2scan": {"lattice_angstrom": [[4.007, 4.007, 0.0], [-8.015, 4.007, 0.0], [-1.95, 3.259, 42.038]], "species": ["Ge", "Ge", "Ge", "Zn", "Ca", "Se", "Ca", "Ca", "Ca", "Se", "Se", "Se", "Zn", "Zn", "Se", "Se", "Se", "Zn", "Zn", "Zn", "Se", "Se", "Se", "Zn", "Zn", "Zn", "Se", "Se", "Se", "Zn", "Zn", "Zn", "Se", "Se", "Se", "Zn", "Zn", "Zn", "Se", "Se", "Se", "Zn", "Zn", "Zn", "Se", "Se", "Se", "Zn", "Zn", "Zn", "Se", "Se", "Se", "Zn", "Zn", "Ca", "Se", "Se", "Se", "Ca", "Zn", "Ca", "Se", "Ge", "Ca", "Ca", "Ge", "Ge", "Ge", "Ca", "Ca", "Ge", "Ca", "Ca", "Ge", "Ge", "Ge", "Ge", "Ca", "Ca", "Ca", "Ca", "Ge", "Ge"], "cartesian_positions_angstrom": [[-2.354, 4.488, -16.72], [-5.506, 2.96, -15.654], [-3.259, 3.646, -14.526], [-3.719, 6.068, -14.669], [-0.421, 2.318, -14.903], [2.34, 3.615, -14.935], [-5.822, 3.981, -12.671], [-2.131, 3.701, -11.582], [1.991, 4.016, -11.972], [0.096, 1.907, -12.027], [-0.277, 5.869, -11.489], [-3.997, 5.991, -11.289], [-5.55, 6.011, -9.442], [-1.831, 6.038, -9.615], [-2.023, 3.9, -8.556], [1.983, 4.162, -8.65], [-6.027, 4.004, -8.319], [0.011, 3.989, -7.192], [-3.902, 3.987, -7.01], [3.844, 4.05, -7.062], [-4.012, 6.032, -5.668], [-0.006, 2.037, -5.676], [0.008, 5.963, -5.672], [-2.004, 2.004, -4.25], [-2.004, 6.011, -4.25], [2.004, 2.004, -4.25], [-2.004, 4.007, -2.834], [-6.011, 4.007, -2.834], [2.004, 4.007, -2.834], [0.0, 0.0, -1.417], [0.0, 4.007, -1.417], [-4.007, 4.007, -1.417], [0.0, 2.004, 0.0], [0.0, 6.011, 0.0], [-4.007, 6.011, 0.0], [-2.004, 6.011, 1.417], [2.004, 2.004, 1.417], [-2.004, 2.004, 1.417], [-6.011, 4.007, 2.834], [2.004, 4.007, 2.834], [-2.004, 4.007, 2.834], [0.0, 4.007, 4.25], [-4.007, 4.007, 4.25], [-8.014, 4.007, 4.25], [0.01, 6.015, 5.672], [-3.976, 5.998, 5.654], [-0.022, 2.011, 5.646], [2.002, 1.952, 7.012], [-1.98, 5.911, 7.137], [-1.994, 2.178, 7.122], [-5.985, 3.975, 8.44], [1.99, 4.024, 8.348], [-2.109, 4.04, 8.688], [-4.065, 7.87, 9.677], [0.037, 3.917, 9.744], [-5.171, 3.775, 11.171], [0.29, 1.896, 11.101], [-3.806, 6.289, 11.561], [0.566, 5.534, 11.885], [1.794, 3.043, 13.121], [-1.326, 2.473, 12.774], [-3.061, 5.704, 14.21], [-5.574, 4.187, 14.207], [-0.86, 3.611, 14.972], [-7.523, 4.879, 16.299], [-3.555, 2.204, 14.631], [-4.623, 6.204, 16.999], [-3.811, 4.071, 18.232], [-1.936, 2.693, 17.117], [-1.603, 5.869, 17.645], [1.071, 3.857, 17.463], [-8.368, 3.651, 19.197], [-5.843, 4.885, 20.189], [-1.516, 2.594, 20.12], [-2.865, 5.642, 20.214], [1.233, 3.849, 20.362], [-3.496, 4.382, 22.289], [0.575, 2.373, 22.374], [-0.518, 5.485, 22.173], [3.543, 3.51, 22.329], [-5.531, 4.747, 24.534], [-1.879, 2.815, 24.481], [-2.649, 5.853, 24.214], [1.126, 3.81, 24.387]]}}, {"contact_face": "(110)", "contact_strains_percent": [6.1, -3.2], "area_angstrom2": 96.3, "formula": "Ca33Ge24Se54Zn47", "electron_barrier_eV": 0.26, "hole_barrier_eV": 2.03, "interface_energy_J_per_m2": -0.93, "rough_electron_barriers_at_the_semiconductors_upper_and_lower_faces_from_the_field_in_its_middle_eV": [0.38, 0.14], "k_mesh": [6, 2, 1], "largest_force_eV_per_angstrom": 0.082, "relaxation_settled": true, "thickest_mixed_layer_angstrom": 4.5, "contact_atoms": 57, "contact_atoms_over_3.6_angstrom_from_the_semiconductors": 36, "structure_from_the_learned_potential": {"lattice_angstrom": [[4.007, 4.007, 0.0], [-12.022, 12.022, 0.0], [0.028, -0.313, 39.329]], "species": ["Ge", "Ge", "Ge", "Ge", "Ge", "Ge", "Ge", "Ge", "Ca", "Ca", "Ca", "Zn", "Ca", "Ca", "Ca", "Ca", "Se", "Se", "Se", "Se", "Se", "Ca", "Zn", "Zn", "Zn", "Zn", "Ca", "Se", "Se", "Se", "Se", "Se", "Se", "Zn", "Zn", "Zn", "Zn", "Zn", "Zn", "Se", "Se", "Se", "Se", "Se", "Se", "Zn", "Zn", "Zn", "Zn", "Zn", "Zn", "Se", "Se", "Se", "Se", "Se", "Se", "Zn", "Zn", "Zn", "Zn", "Zn", "Zn", "Se", "Se", "Se", "Se", "Se", "Se", "Zn", "Zn", "Zn", "Zn", "Zn", "Zn", "Se", "Se", "Se", "Se", "Se", "Se", "Zn", "Zn", "Zn", "Zn", "Zn", "Zn", "Se", "Se", "Se", "Se", "Se", "Se", "Zn", "Zn", "Zn", "Zn", "Zn", "Zn", "Se", "Se", "Se", "Se", "Se", "Se", "Zn", "Zn", "Zn", "Zn", "Zn", "Zn", "Se", "Se", "Se", "Se", "Se", "Se", "Se", "Ca", "Ca", "Ca", "Ca", "Ca", "Ca", "Ca", "Ca", "Ge", "Ge", "Ge", "Ge", "Ge", "Ge", "Ge", "Ge", "Ca", "Ca", "Ca", "Ca", "Ca", "Ca", "Ca", "Ca", "Ge", "Ge", "Ge", "Ge", "Ge", "Ge", "Ge", "Ge", "Ca", "Ca", "Ca", "Ca", "Ca", "Ca", "Ca", "Ca"], "cartesian_positions_angstrom": [[-7.532, 14.903, -15.889], [1.518, 5.948, -15.7], [-1.467, 8.912, -15.575], [-4.368, 11.916, -15.467], [-6.981, 12.353, -15.237], [1.907, 3.428, -15.148], [-4.016, 9.307, -15.082], [-0.968, 6.346, -14.946], [-9.167, 10.674, -14.027], [0.189, 1.161, -13.954], [-2.884, 4.303, -13.701], [-8.721, 13.732, -13.8], [-6.033, 7.379, -13.534], [0.722, 4.892, -12.513], [-5.714, 11.804, -12.526], [-2.289, 7.881, -12.466], [-1.048, 2.676, -11.964], [-7.212, 14.792, -11.813], [-4.276, 5.908, -11.74], [-7.825, 10.113, -11.4], [-3.884, 10.049, -11.327], [-9.168, 12.923, -10.912], [-1.214, 5.956, -10.314], [-5.825, 9.897, -9.871], [-5.893, 6.024, -9.827], [-9.844, 10.041, -9.806], [-0.465, 2.035, -9.26], [1.912, 3.782, -8.718], [-1.935, 7.971, -8.597], [-6.035, 11.998, -8.566], [-1.992, 4.212, -8.519], [-5.94, 8.003, -8.441], [-10.123, 12.007, -8.424], [-3.974, 4.083, -7.135], [-0.035, 4.182, -7.084], [-3.853, 8.01, -7.089], [-7.992, 7.998, -7.079], [-8.05, 11.996, -7.07], [3.757, 3.847, -7.033], [-8.021, 10.003, -5.693], [-8.02, 13.95, -5.64], [-4.004, 6.04, -5.663], [-4.01, 10.021, -5.689], [-0.027, 1.985, -5.774], [0.025, 6.098, -5.657], [-2.004, 10.018, -4.25], [-6.011, 10.018, -4.25], [2.004, 6.011, -4.25], [-2.004, 6.011, -4.25], [-6.011, 14.025, -4.25], [2.004, 2.004, -4.25], [-6.011, 8.014, -2.834], [-6.011, 12.022, -2.834], [-2.004, 4.007, -2.834], [-2.004, 8.014, -2.834], [-10.018, 12.022, -2.834], [2.004, 4.007, -2.834], [0.0, 8.014, -1.417], [-4.007, 8.014, -1.417], [4.007, 4.007, -1.417], [0.0, 4.007, -1.417], [-4.007, 12.022, -1.417], [-8.014, 12.022, -1.417], [-4.007, 6.011, 0.0], [-4.007, 10.018, 0.0], [0.0, 2.004, 0.0], [0.0, 6.011, 0.0], [-8.014, 10.018, 0.0], [-8.014, 14.025, 0.0], [2.004, 6.011, 1.417], [-2.004, 6.011, 1.417], [-6.011, 14.025, 1.417], [2.004, 2.004, 1.417], [-2.004, 10.018, 1.417], [-6.011, 10.018, 1.417], [-2.004, 4.007, 2.834], [-2.004, 8.014, 2.834], [-10.018, 12.022, 2.834], [2.004, 4.007, 2.834], [-6.011, 8.014, 2.834], [-6.011, 12.022, 2.834], [4.007, 4.007, 4.25], [0.0, 4.007, 4.25], [-4.007, 12.022, 4.25], [-8.014, 12.022, 4.25], [0.0, 8.014, 4.25], [-4.007, 8.014, 4.25], [0.08, 1.996, 5.708], [0.03, 6.02, 5.649], [-8.098, 10.023, 5.709], [-8.015, 14.026, 5.783], [-4.016, 6.009, 5.588], [-4.043, 10.009, 5.652], [-2.025, 6.028, 6.949], [-1.993, 9.986, 6.964], [-1.952, 2.074, 7.037], [-6.067, 9.941, 7.038], [-9.998, 13.955, 7.254], [-10.039, 10.088, 7.258], [-5.993, 11.917, 8.488], [1.973, 4.106, 8.486], [-5.961, 7.894, 8.417], [-2.043, 4.124, 8.41], [-2.021, 8.0, 8.395], [-10.006, 12.022, 8.921], [-3.99, 11.598, 9.796], [-4.066, 4.099, 9.776], [-0.011, 4.45, 9.823], [-3.954, 7.933, 9.824], [-0.24, 0.342, 10.095], [-7.742, 11.697, 10.147], [-7.492, 9.453, 11.139], [-0.549, 2.56, 11.122], [-4.044, 5.982, 11.307], [-0.19, 6.328, 11.624], [-3.773, 9.75, 11.629], [3.01, 3.447, 12.307], [-6.936, 12.667, 12.336], [-5.734, 7.807, 12.678], [-2.14, 4.391, 12.652], [0.87, 1.564, 13.179], [-8.748, 10.639, 13.198], [-1.783, 8.255, 13.386], [1.372, 5.19, 13.882], [-4.996, 11.242, 13.898], [-7.877, 14.19, 14.499], [-3.745, 6.313, 15.157], [-6.828, 9.209, 15.306], [-0.72, 3.277, 15.282], [-9.876, 12.214, 15.513], [-3.368, 3.735, 15.608], [-6.344, 6.609, 15.626], [-9.332, 9.606, 16.049], [-0.368, 0.763, 16.075], [-4.289, 8.7, 17.014], [-7.302, 11.653, 17.235], [1.655, 2.782, 17.238], [-1.317, 5.786, 16.997], [-7.602, 8.314, 18.221], [-10.67, 11.398, 18.337], [-1.706, 2.464, 18.197], [-4.646, 5.385, 18.074], [-5.559, 10.371, 19.514], [-8.639, 13.42, 19.48], [0.331, 4.485, 19.464], [-2.597, 7.442, 19.446], [-5.142, 7.808, 20.013], [-8.139, 10.832, 20.097], [0.801, 1.916, 20.095], [-2.216, 4.903, 20.03], [-3.092, 9.874, 21.363], [-6.1, 12.871, 21.273], [2.814, 3.953, 21.262], [-0.158, 6.94, 21.348], [-6.42, 9.516, 22.445], [-9.505, 12.592, 22.319], [-0.515, 3.594, 22.405], [-3.475, 6.552, 22.466]]}, "structure_relaxed_in_r2scan": {"lattice_angstrom": [[4.007, 4.007, 0.0], [-12.022, 12.022, 0.0], [0.084, -0.259, 39.343]], "species": ["Ge", "Ge", "Ge", "Ge", "Ge", "Ge", "Ge", "Ge", "Ca", "Ca", "Ca", "Zn", "Ca", "Ca", "Ca", "Ca", "Se", "Se", "Se", "Se", "Se", "Ca", "Zn", "Zn", "Zn", "Zn", "Ca", "Se", "Se", "Se", "Se", "Se", "Se", "Zn", "Zn", "Zn", "Zn", "Zn", "Zn", "Se", "Se", "Se", "Se", "Se", "Se", "Zn", "Zn", "Zn", "Zn", "Zn", "Zn", "Se", "Se", "Se", "Se", "Se", "Se", "Zn", "Zn", "Zn", "Zn", "Zn", "Zn", "Se", "Se", "Se", "Se", "Se", "Se", "Zn", "Zn", "Zn", "Zn", "Zn", "Zn", "Se", "Se", "Se", "Se", "Se", "Se", "Zn", "Zn", "Zn", "Zn", "Zn", "Zn", "Se", "Se", "Se", "Se", "Se", "Se", "Zn", "Zn", "Zn", "Zn", "Zn", "Zn", "Se", "Se", "Se", "Se", "Se", "Se", "Zn", "Zn", "Zn", "Zn", "Zn", "Zn", "Se", "Se", "Se", "Se", "Se", "Se", "Se", "Ca", "Ca", "Ca", "Ca", "Ca", "Ca", "Ca", "Ca", "Ge", "Ge", "Ge", "Ge", "Ge", "Ge", "Ge", "Ge", "Ca", "Ca", "Ca", "Ca", "Ca", "Ca", "Ca", "Ca", "Ge", "Ge", "Ge", "Ge", "Ge", "Ge", "Ge", "Ge", "Ca", "Ca", "Ca", "Ca", "Ca", "Ca", "Ca", "Ca"], "cartesian_positions_angstrom": [[-7.557, 14.881, -15.863], [1.481, 5.972, -15.757], [-1.474, 8.873, -15.618], [-4.362, 11.875, -15.557], [-6.959, 12.371, -15.165], [1.884, 3.469, -15.095], [-3.997, 9.297, -15.063], [-0.962, 6.377, -14.965], [-9.175, 10.682, -14.032], [0.176, 1.178, -13.973], [-2.868, 4.316, -13.739], [-8.788, 13.721, -13.779], [-6.033, 7.355, -13.622], [0.692, 4.923, -12.591], [-5.673, 11.744, -12.577], [-2.308, 7.905, -12.522], [-1.062, 2.689, -11.969], [-7.241, 14.776, -11.769], [-4.284, 5.925, -11.755], [-7.831, 10.113, -11.367], [-3.872, 10.051, -11.264], [-9.194, 12.904, -10.959], [-1.239, 5.936, -10.33], [-5.835, 9.894, -9.871], [-5.864, 6.029, -9.834], [-9.85, 10.035, -9.818], [-0.485, 2.026, -9.304], [1.918, 3.788, -8.642], [-1.927, 7.972, -8.579], [-6.03, 12.001, -8.536], [-1.978, 4.211, -8.493], [-5.934, 8.006, -8.421], [-10.115, 12.004, -8.41], [-3.973, 4.081, -7.139], [-0.019, 4.187, -7.075], [-3.844, 8.019, -7.095], [-7.99, 7.999, -7.085], [-8.053, 12.001, -7.078], [3.778, 3.848, -7.025], [-8.017, 10.005, -5.677], [-8.018, 13.952, -5.622], [-4.002, 6.043, -5.645], [-4.007, 10.026, -5.667], [-0.022, 1.986, -5.736], [0.021, 6.101, -5.632], [-2.004, 10.018, -4.25], [-6.011, 10.018, -4.25], [2.004, 6.011, -4.25], [-2.004, 6.011, -4.25], [-6.011, 14.025, -4.25], [2.004, 2.004, -4.25], [-6.011, 8.014, -2.834], [-6.011, 12.022, -2.834], [-2.004, 4.007, -2.834], [-2.004, 8.014, -2.834], [-10.018, 12.022, -2.834], [2.004, 4.007, -2.834], [0.0, 8.014, -1.417], [-4.007, 8.014, -1.417], [4.007, 4.007, -1.417], [0.0, 4.007, -1.417], [-4.007, 12.022, -1.417], [-8.014, 12.022, -1.417], [-4.007, 6.011, 0.0], [-4.007, 10.018, 0.0], [0.0, 2.004, 0.0], [0.0, 6.011, 0.0], [-8.014, 10.018, 0.0], [-8.014, 14.025, 0.0], [2.004, 6.011, 1.417], [-2.004, 6.011, 1.417], [-6.011, 14.025, 1.417], [2.004, 2.004, 1.417], [-2.004, 10.018, 1.417], [-6.011, 10.018, 1.417], [-2.004, 4.007, 2.834], [-2.004, 8.014, 2.834], [-10.018, 12.022, 2.834], [2.004, 4.007, 2.834], [-6.011, 8.014, 2.834], [-6.011, 12.022, 2.834], [4.007, 4.007, 4.25], [0.0, 4.007, 4.25], [-4.007, 12.022, 4.25], [-8.014, 12.022, 4.25], [0.0, 8.014, 4.25], [-4.007, 8.014, 4.25], [0.08, 1.996, 5.688], [0.028, 6.02, 5.633], [-8.098, 10.023, 5.691], [-8.013, 14.025, 5.763], [-4.019, 6.009, 5.573], [-4.045, 10.009, 5.637], [-2.03, 6.027, 6.952], [-1.995, 9.986, 6.968], [-1.948, 2.079, 7.04], [-6.074, 9.935, 7.046], [-10.001, 13.944, 7.265], [-10.037, 10.101, 7.27], [-5.992, 11.922, 8.462], [1.974, 4.103, 8.455], [-5.962, 7.894, 8.405], [-2.048, 4.121, 8.393], [-2.024, 7.999, 8.38], [-10.008, 12.024, 8.902], [-4.01, 11.592, 9.818], [-4.073, 4.077, 9.783], [0.009, 4.449, 9.839], [-3.953, 7.942, 9.836], [-0.269, 0.334, 10.109], [-7.707, 11.696, 10.167], [-7.469, 9.458, 11.108], [-0.578, 2.548, 11.079], [-4.042, 5.976, 11.278], [-0.192, 6.311, 11.609], [-3.777, 9.753, 11.619], [2.952, 3.426, 12.291], [-6.907, 12.645, 12.344], [-5.742, 7.797, 12.691], [-2.149, 4.375, 12.661], [0.818, 1.554, 13.179], [-8.745, 10.605, 13.204], [-1.782, 8.263, 13.422], [1.354, 5.165, 13.925], [-5.018, 11.215, 13.963], [-7.899, 14.17, 14.48], [-3.759, 6.307, 15.146], [-6.872, 9.16, 15.271], [-0.757, 3.245, 15.263], [-9.922, 12.196, 15.476], [-3.371, 3.749, 15.61], [-6.338, 6.615, 15.654], [-9.347, 9.613, 16.048], [-0.373, 0.745, 16.072], [-4.305, 8.698, 17.011], [-7.32, 11.64, 17.231], [1.649, 2.762, 17.221], [-1.324, 5.779, 16.985], [-7.608, 8.325, 18.234], [-10.657, 11.414, 18.348], [-1.696, 2.466, 18.204], [-4.644, 5.396, 18.08], [-5.569, 10.341, 19.478], [-8.646, 13.426, 19.486], [0.307, 4.493, 19.442], [-2.609, 7.43, 19.415], [-5.092, 7.848, 20.048], [-8.101, 10.868, 20.118], [0.834, 1.966, 20.113], [-2.176, 4.958, 20.038], [-3.068, 9.906, 21.368], [-6.091, 12.884, 21.299], [2.836, 3.968, 21.29], [-0.127, 6.978, 21.326], [-6.376, 9.574, 22.474], [-9.459, 12.633, 22.357], [-0.466, 3.644, 22.424], [-3.441, 6.598, 22.478]]}}], "notes_on_the_results": {"notes": ["in cells 1, 2, 3 and 4 the two interfaces together are rich in the semiconductor's anions, as the search could choose among a face's endings and add atoms; a real contact with fewer to draw on could have another barrier", "at electron barriers under 0.22 eV the Fermi level is inside r²SCAN's own conduction band, whose electrons may hold the barrier up", "in all of its cells the two crystals have mixed, so the interface isn't abrupt: the barrier there is that of the mixed layer found, and not of the contact's own crystal and face, and the interface energy includes the heat of that reaction, as far as this thin cell and short search let it go", "the search could add or remove atoms at the chemical potentials given, as if from a reservoir, and the interface energy includes what that gained; had the two crystals been their only source, with pure elements left over, the same cells would give −0.08 J/m², or less if those elements reacted in turn", "the calculated gap is 0.2 to 0.4 eV narrower than the measured one"]}, "run_times": ["structure search with the learned potential PET-MAD, 5 runs (84 to 161 atoms): 223 to 593 s each on 16 vCPUs (AMD EPYC, Intel Xeon).", "r²SCAN relaxation in our DFT code, 4 runs (84 to 158 atoms): 104 to 357 s each on 16 vCPUs (AMD EPYC).", "r²SCAN single point in our DFT code (155 atoms): 400 s on 60 vCPUs (AMD EPYC).", "r²SCAN single point in our DFT code, 2 runs (84 to 110 atoms): 134 to 177 s each on 16 vCPUs (AMD EPYC).", "r²SCAN single point in our DFT code (158 atoms): 189 s on 60 vCPUs (Intel Xeon)."]}